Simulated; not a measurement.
{"formula": "HfTeS", "space_group": "P3m1", "property": "electric field gradients and quadrupole couplings", "method": {"name": "r²SCAN+rVV10", "program": "dft", "known_error": "In our tests on 74 crystals, 83 quadrupole couplings of various elements lay typically 10% from the measured ones, and within 25% four times in five, though small ones can be far off."}, "notes": ["The gradients are for atoms at rest. Vzz is the tensor's principal value of largest size. A coupling is the size of eQVzz/h, for the isotope's tabulated quadrupole moment Q (Stone, IAEA, INDC(NDS)-0833, 2021).", "Spin–orbit coupling is left out, which can move the gradients at and beside Hf and Te. In our tests it moved some heavy elements' by next to nothing, and Bi's in Bi₂Se₃ by over half."], "caution": "Some of these results are doubtful; see the notes after them.", "values": {"sites": {"Hf": {"Vzz_1e21_V_per_m2": -1.83, "asymmetry": 0.0, "isotope": "177Hf", "quadrupole_coupling_size_MHz": 149, "highest_NQR_line_MHz": 31.9}, "Te": {"Vzz_1e21_V_per_m2": -6.85, "asymmetry": 0.0}, "S": {"Vzz_1e21_V_per_m2": -0.15, "asymmetry": 0.0, "Vzz_axis": "along c", "isotope": "33S", "quadrupole_coupling_size_MHz": 0.25, "highest_NQR_line_MHz": 0.125}}}, "structure": {"cell": {"a": 3.799, "c": 6.372}, "sites": [["Hf", "1a", 0, 0, 0], ["Te", "1b", "1/3", "2/3", 0.2933], ["S", "1c", "2/3", "1/3", 0.7976]], "relaxed_in": "r²SCAN+rVV10", "starting_structure": "a calculated one from the Materials Project"}, "ground_state": {"method": "r²SCAN+rVV10", "program": "dft", "energy_above_hull_meV_per_atom": 20, "magnetic_order": "none"}, "notes_on_the_results": {"notes": ["By Löwdin's projections, S's p orbital along the axis of Vzz holds 1.56 electrons, and the two across it 1.55 each on average. These counts move charge from anions to cations, so they compare only between sites with like neighbours, and to about 0.03 electron. In our tests an imbalance of under 0.2 electron followed the gradient poorly.", "At Hf and Te, a coarser mesh of k-points may change the gradient by up to a quarter, or by 0.04 × 10²¹ V/m² where it is small.", "The remaining notes are on the crystal's structure and ground state.", "The ground state's bands, in r²SCAN+rVV10, touch or overlap only slightly, and that functional can close a real gap.", "Spin–orbit coupling takes the ground state's density of states at the Fermi level from 0.04 to 0.10 per eV per atom."]}, "run_times": {"this_property": ["r²SCAN+rVV10 single point with electric field gradients, 2 runs (3 atoms): 11 s (6,292 k-points) and 22 s (15,138 k-points) on 16 vCPUs (AMD EPYC).", "r²SCAN+rVV10 single point (3 atoms, 3,300 k-points): 21 s on 4 vCPUs (AMD EPYC).", "Together these used 10 vCPU-minutes."]}}